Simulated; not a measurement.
{"formula": "SiSeS", "space_group": "P2_1/c", "property": "point defect", "of": {"defect": "N on S's site"}, "method": {"name": "HSE06 supercell at one k-point, with the atoms held where r²SCAN+rVV10 left them after a search in PBEsol, and corrected for its size", "program": "VASP 6.6.1, with our DFT code for the band gap and the permittivities, and pydefect 0.10.1 for the correction", "known_error": "Only two deep acceptors' levels were checked, which were 0.06 and 0.13 eV deeper than measured."}, "notes": ["Charges from +1 to −1 were calculated, in a supercell of 48 atoms whose images lie 10.8 Å apart. There, at one mean-value k-point, away from Γ, VASP relaxed seven defect structures with PBEsol, and then, with r²SCAN+rVV10, the best at each charge that the defect held. A relaxation stops, often at its first step in the second functional, once it is predicted to gain under 4 meV more in the first or 8 meV in the second, and that gain is counted. One that runs out of steps may have up to 50 meV left. The size correction (after Kumagai and Oba) uses a static permittivity of 4.3 to 7.4 by axis.", "Only the nearest neighbours are listed, so longer bonds may be left out.", "The remaining notes are on the crystal's structure and ground state.", "The gap in r²SCAN+rVV10 is typically 20 to 30% too narrow, by our tests."], "caution": "Some of these results are doubtful; see the notes after them.", "structure": {"cell": {"a": 6.657, "b": 7.685, "c": 6.173, "beta": 108.12}, "sites": [["Si", "4e", 0.1267, 0.1316, 0.1242], ["Se", "4e", 0.2684, 0.129, 0.5122], ["S", "4e", 0.2099, 0.6148, 0.5143]], "relaxed_in": "r²SCAN+rVV10", "starting_structure": "a calculated one, made by putting other elements into a structure from the Materials Project or the Crystallography Open Database and relaxing it with the learned potential PET-OMat"}, "values": {"host_band_gap_eV": 3.69, "stable_charges": [0, -1], "transition_levels": [{"charges": "0/-1", "above_valence_band_eV": 0.99, "below_conduction_band_eV": 2.7}]}, "ground_state": {"method": "r²SCAN+rVV10", "program": "our DFT code", "energy_above_hull_meV_per_atom": 5, "magnetic_order": "none"}, "notes_on_the_results": {"notes": ["VASP then ran HSE06 on two of the defect's structures and on the perfect cell, with the atoms held. Those are the states that were stable in r²SCAN or might become so, and the hybrid hasn't tested any other charge. The valence-band top is the perfect cell's highest level, moved by r²SCAN's step from its k-point to the true top, and the gap of 3.7 eV is HSE06's by our DFT code.", "As the Fermi level rises through the gap, the defect's charge goes from 0 to −1. (0/−1) lies 0.99 eV above the valence-band top and 2.70 eV below the conduction-band bottom. No positive state was found to be stable in the gap.", "Counting from the valence-band top, the study from r²SCAN+rVV10's energies, in the same gap, has (0/−1) at 1.04 eV.", "At a charge of −1, it has 2 Si at 1.68 Å, where S had 2 Si at 2.14 Å, and lies 0.4 Å off the site. At a charge of 0, with one unpaired electron and 64% of the atoms' spin on one N, it has 2 Si at 1.72 Å, where S had 2 Si at 2.14 Å, and lies 0.5 Å off the site.", "At a charge of 0, HSE06 leaves a force of 1.0 eV/Å, net of any in the perfect cell, on an atom, so that state might gain up to some tenths of an eV by relaxing.", "HSE06 often makes so wide a gap too narrow, by a few tenths of an eV or, in the widest, by over 2 eV, so levels may lie further from one edge or both than is given, and one just inside the true gap may be missed."]}, "run_times": {"this_property": ["Our DFT code, r²SCAN single point, 2 runs (12 atoms): 4 s (36 k-points) and 11 s (144 k-points) on 4 vCPUs (AMD EPYC).", "Our DFT code, r²SCAN single point with band energies (12 atoms, 36 k-points, bands at 99 k-points): 10 s on 16 vCPUs (Intel Xeon).", "Our DFT code, r²SCAN single point with band energies, 3 runs (12 atoms): from 9 s (36 k-points, bands at 15 k-points) to 19 s (72 k-points, bands at 4 k-points) on 4 vCPUs, summing to 43 s.", "Our DFT code, HSE06 single point with band energies (12 atoms, 20 k-points, bands at 3 k-points): 81 s on 16 vCPUs (AMD EPYC).", "Our DFT code, r²SCAN DFPT Γ-point phonons, permittivity and Born charges with their ground state (12 atoms, 36 k-points, further k-points of its own for the field's response): 29 s on 16 vCPUs (AMD EPYC).", "pydefect, finite-size charge corrections, 7 runs: 2 to 3 s each on 4 vCPUs, summing to 16 s.", "Its runs, timed or not, include those on the perfect crystal, and the semilocal search for the defect's structures."]}}